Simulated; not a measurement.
{"formula": "MoTe2", "space_group": "P-6m2", "property": "point defect", "of": {"defect": "Mo on Te's site", "site": ["Te", "2g", 0, 0, 0.2406]}, "method": {"name": "r²SCAN+rVV10 supercell at one k-point, searched from several starting structures in PBEsol, corrected for its size, and set against HSE06's band edges", "program": "VASP 6.6.1, with our DFT code for the band edges and the permittivity, and pydefect 0.10.1 for the correction", "known_error": "This sort of defect wasn't checked systematically, but donors' levels deeper than 0.1 eV were 0.4 eV from measured ones on average, and anion vacancies' 0.6 eV; formation energies were 0.5 eV off for Schottky and Frenkel pairs, nearly all in halides, and a like calculation of neutral oxygen vacancies was 0.8 eV off."}, "notes": ["Charges from +2 to −2 were calculated, in a supercell of 81 atoms whose images lie 10.6 Å apart. There, at one mean-value k-point, away from Γ, VASP relaxed 17 defect structures with PBEsol, and then, with r²SCAN+rVV10, the best at each charge that the defect held. A relaxation stops, often at its first step in the second functional, once it is predicted to gain under 4 meV more in the first or 8 meV in the second, and that gain is counted. One that runs out of steps may have up to 50 meV left. The size correction (after Kumagai and Oba) uses a static permittivity of 7.2 to 19.6 by axis. Of three sites it is on the one that is lowest at a charge of 0, by 0.01 and 0.07 eV in PBEsol. Its other charges were started only there, and on another site its levels may differ.", "Where Mo has a partly filled d or f shell, its levels are less sure, since r²SCAN misplaces such a shell.", "The remaining notes are on the crystal's structure and ground state.", "Without spin–orbit coupling, a narrow gap in r²SCAN+rVV10 of a compound of Sb, Te, Hg or Tl can be too wide as well as too narrow."], "caution": "Some of these results are doubtful; see the notes after them.", "structure": {"cell": {"a": 3.54, "c": 22.015}, "sites": [["Mo", "1a", 0, 0, 0], ["Mo", "2h", "1/3", "2/3", 0.3222], ["Te", "2g", 0, 0, 0.2406], ["Te", "2g", 0, 0, 0.4037], ["Te", "2h", "1/3", "2/3", 0.0815]], "relaxed_in": "r²SCAN+rVV10", "starting_structure": "a calculated one from the Alexandria database"}, "values": {"host_band_gap_eV": 1.28, "stable_charges": [2, 0, -1], "further_charges_may_be_stable": true, "transition_levels": [{"charges": "+2/0", "above_valence_band_eV": 0.38, "below_conduction_band_eV": 0.9}, {"charges": "0/-1", "above_valence_band_eV": 0.79, "below_conduction_band_eV": 0.48}], "formation_energy_with_fermi_level_at_valence_band_top_eV": {"+2": 3.44, "+1": 3.83, "0": 4.19, "-1": 4.99, "-2": 6.4}, "formation_energy_with_fermi_level_in_mid_gap_eV": 4.19, "growth_for_these_energies": {"favours_the_defect": "most", "chemical_potentials_from_elements_at_0_K_eV": {"Mo": -0.27, "Te": -0.31}, "in_equilibrium_with": ["solid Mo₃Te₄ from the Materials Project"]}, "opposite_growth": {"chemical_potentials_from_elements_at_0_K_eV": {"Mo": -0.88, "Te": 0.0}, "in_equilibrium_with": ["elemental Te"], "adds_to_formation_energy_eV": 0.92}, "unpaired_electrons": {"+2": 0, "0": 2, "-1": 1}, "capture_of_a_carrier": {"charge_before": -1, "captures": "hole", "zero_phonon_line_eV": 0.79, "relaxation_energy_eV": 0.14, "mean_phonon_energy_meV": 18, "huang_rhys_factor": 8.1, "classical_barrier_to_nonradiative_capture_eV": 0.73, "emission_peak_if_radiative_eV": 0.65, "emission_width_at_300_K_eV": 0.21}}, "ground_state": {"method": "r²SCAN+rVV10", "program": "our DFT code", "energy_above_hull_meV_per_atom": 11, "magnetic_order": "none"}, "notes_on_the_results": {"notes": ["Aligned by the mean electrostatic potential, HSE06's valence-band top lies 0.21 eV below r²SCAN+rVV10's, and its conduction-band bottom 0.13 eV above r²SCAN+rVV10's, whose gap is 0.94 eV with the supercell's settings. These values leave out spin–orbit coupling, which narrows the ground state's gap by 0.02 eV. Unless it is said below, a deep level stays put while those edges move, so its depth changes by that edge's shift.", "The level (+2/0) takes more than one electron at once, but there the charge +1 lies 0.02 eV higher, so near that a negative U isn't shown.", "At a charge of 0, with two unpaired electrons and 45% of the atoms' spin on one Mo, it has 3 Mo at 2.50 to 2.86 Å and 3 Te at 3.02 Å, where Te had 3 Mo at 2.72 Å, and lies 0.8 Å off the site. At a charge of −1, with one unpaired electron and 47% of the atoms' spin on one Mo, it has 3 Mo at 2.43 to 2.87 Å and 3 Te at 2.95 Å, where Te had 3 Mo at 2.72 Å, and lies 0.9 Å off the site. At a charge of +2, it has 3 Mo at 2.48 Å, where Te had 3 Mo at 2.72 Å.", "At a charge of −1 the defect can capture a hole from the valence-band top, which frees 0.79 eV. The atoms then move, by 3.6 amu^½ Å in mass-weighted distance, and give 0.14 eV to phonons, so the emission peaks at 0.65 eV. By the forces that set off that motion, the phonons' mean energy is 18 meV, and so the Huang–Rhys factor is 8.1. That makes the band 0.12 eV wide at half its height in the cold, and 0.21 eV at 300 K. The two states' parabolas cross 0.73 eV up, which is the classical barrier to capture without light. Any error in HSE06's gap passes into these energies. Stiff modes rule the phonons' mean energy, so the Huang–Rhys factor is a lower bound. In our tests in GaN, this method's emission peaks were 0.15 to 0.9 eV too low.", "A separate search, for the crystal's doping limits, found this defect lower, with a formation energy at the valence-band top of 3.19 eV at a charge of +2, though perhaps on another site. So a stable charge or a level may be missing or wrong here.", "At a charge of −2, where it isn't stable, the last carriers may be the band's own, which only so small a cell holds near the defect. Each charge's spin was chosen in PBEsol, at a k-point that splits degenerate levels, so a higher one may be the true one. An electron that might trap itself beside it wasn't sought. Only the nearest neighbours are listed, so longer bonds may be left out.", "The remaining notes are on the crystal's structure and ground state.", "The crystal lies 11 meV per atom above another structure of this formula, a measured one (COD 9009147) in space group P6_3/mmc."]}, "run_times": {"this_property": ["Our DFT code, r²SCAN single point, 2 runs (9 atoms): 6 s (49 k-points) and 12 s (242 k-points) on 4 vCPUs (AMD EPYC).", "Our DFT code, r²SCAN single point with band energies, 3 runs (9 atoms): from 11 s (128 k-points, bands at 4 k-points) to 22 s (162 k-points, bands at 75 k-points) on 4 vCPUs (AMD EPYC), summing to 47 s.", "Our DFT code, HSE06 single point with band energies (9 atoms, 128 k-points, bands at 3 k-points): 1.9 min on 16 vCPUs (AMD EPYC).", "Our DFT code, HSE06 single point (9 atoms, 128 k-points): 57 s on 16 vCPUs (AMD EPYC).", "Our DFT code, r²SCAN DFPT Γ-point phonons, permittivity and Born charges with their ground state (9 atoms, 162 k-points, further k-points of its own for the field's response): 67 s on 16 vCPUs (AMD EPYC).", "pydefect, finite-size charge corrections, 18 runs: 2 to 6 s each on 4 vCPUs, summing to 66 s.", "Its runs, timed or not, include those on the perfect crystal, and any on an element, but not those behind its hull of competing phases."]}}